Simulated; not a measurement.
{"formula": "La4RhAg", "space_group": "F-43m", "property": "orbital make-up of the electronic states", "method": {"name": "r²SCAN, with Löwdin's projections of the states", "program": "our DFT code", "known_error": "In our tests on 61 crystals, our DFT code and VASP agreed within 0.05 eV on a centre and 1 point on a share nine times in ten, but another choice of orbitals often changes a share by 10 to 60% of itself, and typically moves a centre by 0.1 eV, or by 0.3 for an early metal's d and 0.7 for a metal's p."}, "notes": ["Our DFT code projects the states on free atoms' orbitals, made orthogonal by Löwdin's method, and our own script averages over energy, so counts and shares are approximate.", "A shell's centre is the mean energy of the middle 80% of its filled states, over all its element's atoms, and its marks are the means around their 10% and 90% points. Its count includes its share of the bonds, so a formally empty shell has one too.", "Energies are from the Fermi level, and states are counted down to −12 eV, or −17 for La 5d. A shell may have gaps between its marks, so its centre is a mean and needn't be a level. Weight in a distant band can pull a mark far out, and the centre too.", "Densities of states are of both spins, and are converged to about 5%, except beside narrow peaks and in dips. Those at the Fermi level are averaged over about 0.1 eV, so beside a steep edge they take in its tail.", "The rest of the states lies in shells that aren't named, such as most elements' outer s, or in no orbital, as between the atoms. Most metals' empty p shells aren't projected on, so their neighbours' counts and shares take in part of that weight.", "The d shell of La is wide enough to take in part of the neighbours' states, so its weight in the filled states and at the Fermi level can be too high.", "The f shell of La is empty in the free atom, so its count is mixed in from other states, and its weight in the filled states and at the Fermi level depends much on the projection."], "values": {"filled_shells": {"La 5d": {"electrons_per_atom": 2.2, "centre_eV": -1.44, "lower_mark_eV": -3.3, "upper_mark_eV": -0.2}, "La 4f": {"electrons_per_atom": 0.1, "centre_eV": -1.52, "lower_mark_eV": -3.1, "upper_mark_eV": -0.2}, "Rh 4d": {"electrons_per_atom": 8.3, "centre_eV": -2.74, "lower_mark_eV": -3.2, "upper_mark_eV": -2.0}, "Ag 4d": {"electrons_per_atom": 9.8, "centre_eV": -4.63, "lower_mark_eV": -5.0, "upper_mark_eV": -4.2}}, "states_at_the_fermi_level_per_eV_per_atom": 1.03, "mean_states_per_eV_per_atom_in_ranges_from_the_fermi_level": {"−1.5 to 0 eV": 0.85, "−0.3 to 0 eV": 0.92, "0 to 0.3 eV": 0.97, "0 to 1.5 eV": 1.41}, "shares_at_the_fermi_level_percent": {"La 5d": 73, "La 4f": 6, "Rh 4d": 4, "Ag 4d": 1, "the rest": 16}, "states_at_the_fermi_level_per_eV_per_atom_of_its_element": {"La 5d": 1.12, "La 4f": 0.097, "Rh 4d": 0.23, "Ag 4d": 0.064}}, "structure": {"cell": {"a": 14.152}, "sites": [["La", "16e", 0.0998, 0.0998, 0.0998], ["La", "24f", 0.3114, 0, 0], ["La", "24g", 0.5596, 0.25, 0.25], ["Rh", "16e", 0.8913, 0.8913, 0.8913], ["Ag", "16e", 0.3294, 0.3294, 0.3294]], "relaxed_in": "r²SCAN", "starting_structure": "a calculated one from the Alexandria database"}, "ground_state": {"method": "r²SCAN", "program": "our DFT code", "energy_above_hull_meV_per_atom": 11, "magnetic_order": "none"}, "notes_on_the_results": {"notes": ["Within 1.5 eV of the Fermi level the density of states, per eV and atom and averaged over about 0.1 eV, is highest (2.40) at the upper end of that range. Within 1.5 eV of the Fermi level it is lowest (0.37) at the lower end of that range."]}, "run_times": {"this_property": ["Our DFT code, r²SCAN single point with density of states (24 atoms, 5×5×5 k-mesh, 8×8×8 k-mesh for the density of states): 3.6 min on 16 vCPUs (Intel Xeon)."]}}